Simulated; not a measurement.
{"material": "amorphous SiO₂/largely crystalline HfO₂ with an oxide layer of 75% Ge and 25% Sr", "family": "dipole layers between amorphous silica and largely crystalline hafnia", "design": {"dopant": "Ge", "codopant": "Sr", "share": 25}, "added_cations_1e14_per_cm2": {"Ge": 5.44, "Sr": 1.81}, "method": "Learned potentials made this structure. NEP89 quenched the two films, and PET-MAD relaxed them, and then, with every mass set to 25 u, melted the middle of the stack at 5000 K, held it at 3200 K for 4.5 ps, cooled it to 1400 K in 9 ps and then to 100 K, and relaxed it. r²SCAN at 500 eV (PAW, Γ point, dipole correction) then relaxed it for up to 12 steps, towards 0.12 eV/Å. Atoms tagged 0 stayed where the potentials put them, and those tagged 2 moved as one body. The undoped stacks' and crystalline oxides' values were calculated beforehand in the DFT code, with the same PAW files. A threshold shift is the vacuum step of a blank, which is the same stack with a layer of HfO₂, less this stack's.", "check_against_measurements": "This method missed its check: for six elements, differences between mean shifts were 0.32 V off, where 0.25 was allowed and predicting no change gives 0.44. That supports a large change's direction, and not its size. The other quantities are unchecked. No measured shift was compared for Ge. Measured with Sr alone, in other stacks: the most negative of five caps of unknown dose (Kirsch et al., Applied Physics Letters, 2008), whose shifts were 0.25 to 0.6 V in size (Sivasubramani et al., VLSI Symposium 2007).", "limits": "There is no silicon channel, gate metal or fixed charge, and the layer was put at the interface by hand. The potentials have no explicit long-range electrostatics. PET-MAD's energies favour large dipoles more than r²SCAN's do, so it probably exaggerates differences between layers. The slab's free faces can set its gap. The melt's height is fixed by an assumed volume for each oxide, which the added thickness mostly repeats.", "note": "This is one small glass. Its step scatters from glass to glass by 0.6 to 1.2 V, depending on the layer, so only the mean of many is a prediction. A state's shares are as the DFT code divides it among the atoms, and another division would give other shares.", "zero_of_the_shifts": "The blank only adds HfO₂ to HfO₂, which should shift nothing, yet its vacuum step lies 0.26 ± 0.05 V from that of the stack with no layer, for an unknown cause. So the zero of these shifts is unsure by about that much, and those from the blank were mostly more negative than the measured ones.", "threshold_shift_of_all_cells_V": {"mean": -0.5, "standard_error": 0.07, "cells": 128, "mean_from_the_stack_with_no_layer": -0.235}, "r2SCAN": {"vacuum_step_hafnia_less_silica_eV": -0.863, "slab_gap_eV": 3.507, "highest_filled_state_shares": {"Si": 0.0, "O": 0.95, "Hf": 0.04, "Sr": 0.0, "Ge": 0.0}, "lowest_empty_state_shares": {"Si": 0.05, "O": 0.48, "Hf": 0.29, "Sr": 0.05, "Ge": 0.13}, "threshold_shift_V": -0.681, "largest_force_left_eV_per_angstrom": 0.112, "dopants": {"Ge": {"effective_coordination_number": 4.24, "oxygen_bond_angstrom": 1.788, "share_of_its_oxygens_on_Si": 0.29, "share_of_its_oxygens_on_Hf": 0.71}, "Sr": {"effective_coordination_number": 4.6, "oxygen_bond_angstrom": 2.475, "share_of_its_oxygens_on_Si": 0.1, "share_of_its_oxygens_on_Hf": 1.0}}, "Si_O_Si_bridges": 43, "oxygens_on_one_Si": 10, "O_O_bonds": 0}, "structure_from_the_learned_potentials": {"cell_angstrom": [10.5, 10.5, 29.0], "elements": "Si O Si Si Si O O O O Si O O Si O O O O O Si O O Si O O Si Si O Si O Si O O O O Si O O Si O Si O O O Si Si O Si Si Si O Si O O O Si O O O O O O O O Si O O O O O Si O O Hf O Hf O O O O O O Hf O O O Hf Hf O Hf O O Hf Hf Hf O O Hf O Hf O O Hf Hf Hf O Hf O O O Hf O O Hf Hf Hf O O O O O O Hf O O Hf O O O O O O O O O O Hf O O Hf Hf O O O O O Sr O O O O O O Ge O O O O Ge O Ge Ge Sr Ge O O Ge", "tags": "0000100111000100000111001101100111011011100001101100001110011011110010002212121222122121222221112111211221222211221221211221112222211111121111111111111111111111111111", "positions_angstrom": [[8.664, 9.329, 6.238], [10.185, 8.838, 6.177], [7.684, 6.596, 6.091], [7.259, 2.282, 8.517], [8.039, 9.069, 11.447], [2.057, 10.131, 6.159], [5.978, 1.662, 7.723], [3.009, 5.111, 11.303], [4.792, 6.727, 12.451], [2.867, 2.446, 9.075], [9.453, 3.037, 5.244], [3.985, 9.291, 7.634], [4.941, 5.082, 6.264], [10.328, 0.281, 9.34], [10.035, 4.465, 7.493], [1.264, 8.725, 8.223], [8.048, 9.364, 7.758], [1.68, 3.224, 8.29], [7.469, 8.053, 8.558], [6.584, 9.702, 11.678], [3.849, 7.218, 9.743], [3.378, 9.634, 11.213], [6.226, 5.941, 5.748], [8.746, 0.332, 5.628], [5.379, 4.366, 9.139], [4.195, 6.194, 11.015], [8.416, 2.32, 7.402], [9.246, 1.019, 10.339], [4.305, 3.169, 9.155], [5.539, 1.998, 6.177], [4.389, 0.881, 5.907], [0.593, 6.93, 12.833], [0.361, 8.562, 10.812], [7.795, 1.297, 9.678], [3.386, 0.126, 6.948], [2.485, 2.501, 10.676], [0.376, 4.802, 9.923], [2.026, 5.938, 6.112], [9.019, 10.38, 11.489], [4.984, 7.307, 13.964], [6.873, 3.744, 9.049], [6.88, 1.986, 5.255], [7.811, 8.13, 5.49], [4.512, 8.522, 8.935], [0.859, 4.606, 8.407], [9.748, 2.487, 10.839], [2.518, 3.648, 11.864], [1.22, 8.806, 6.601], [10.278, 3.984, 11.193], [5.424, 5.293, 10.444], [9.922, 4.499, 5.864], [8.8, 5.603, 5.469], [1.813, 5.718, 7.713], [5.887, 7.891, 8.417], [1.176, 8.327, 12.234], [0.954, 3.834, 12.296], [8.463, 7.941, 12.626], [4.932, 5.23, 7.868], [3.539, 5.602, 5.646], [2.148, 10.283, 10.376], [3.357, 3.134, 13.134], [0.9, 5.006, 5.348], [4.574, 9.594, 10.144], [0.883, 9.562, 9.608], [8.007, 8.201, 10.074], [1.301, 9.509, 13.355], [4.967, 3.49, 5.953], [1.839, 7.519, 5.859], [6.107, 8.573, 13.816], [8.409, 1.913, 5.831], [7.998, 6.759, 7.706], [3.024, 1.074, 8.192], [6.104, 5.266, 22.23], [7.215, 3.516, 21.939], [4.58, 10.44, 19.639], [9.937, 0.013, 21.742], [8.84, 1.371, 19.426], [7.546, 1.766, 23.753], [0.074, 7.856, 17.838], [4.737, 1.763, 23.705], [9.936, 3.508, 21.738], [3.439, 0.013, 23.329], [2.644, 6.968, 18.035], [1.967, 0.012, 21.937], [7.217, 0.018, 21.94], [2.787, 9.859, 14.694], [0.852, 1.763, 22.219], [3.136, 0.001, 18.02], [0.854, 8.763, 22.221], [2.295, 8.764, 23.751], [2.294, 1.766, 23.745], [8.691, 3.513, 23.326], [0.854, 5.262, 22.22], [2.144, 4.884, 17.485], [5.924, 1.754, 20.139], [0.838, 5.882, 16.168], [6.104, 8.767, 22.228], [8.302, 3.62, 18.462], [9.753, 7.199, 19.584], [7.562, 8.694, 16.484], [4.688, 0.016, 21.746], [4.278, 6.819, 19.574], [9.902, 3.413, 19.53], [8.691, 0.015, 23.328], [7.548, 5.264, 23.756], [1.947, 8.84, 18.373], [9.989, 1.764, 23.698], [4.738, 5.264, 23.704], [1.966, 7.013, 21.938], [6.101, 1.766, 22.229], [3.672, 8.031, 14.512], [3.215, 3.106, 17.887], [3.44, 7.012, 23.33], [3.437, 3.513, 23.329], [4.493, 3.49, 19.593], [9.934, 7.012, 21.738], [4.738, 8.763, 23.701], [3.38, 8.723, 19.819], [2.294, 5.263, 23.75], [0.095, 5.338, 19.911], [0.738, 3.382, 18.032], [8.694, 7.013, 23.329], [7.548, 8.769, 23.755], [0.671, 1.715, 20.133], [2.025, 1.67, 18.52], [0.464, 0.101, 18.204], [4.686, 7.013, 21.745], [9.989, 5.261, 23.695], [4.686, 3.513, 21.746], [1.966, 3.515, 21.933], [9.99, 8.758, 23.697], [3.385, 1.673, 19.978], [3.186, 5.058, 19.403], [5.478, 7.215, 18.049], [5.649, 5.24, 20.09], [7.082, 1.887, 18.45], [8.73, 9.174, 19.47], [7.216, 7.017, 21.945], [7.714, 7.69, 14.791], [6.963, 8.531, 18.446], [1.655, 8.938, 16.153], [0.648, 8.893, 20.107], [8.678, 5.967, 14.369], [8.082, 6.78, 18.737], [6.114, 10.476, 18.268], [6.766, 5.234, 17.346], [9.74, 8.28, 15.129], [6.804, 1.002, 13.701], [5.735, 3.267, 18.055], [5.884, 8.766, 20.172], [5.995, 6.472, 14.941], [5.065, 2.795, 15.308], [0.464, 7.527, 16.116], [9.148, 4.994, 11.807], [2.475, 1.346, 15.177], [2.743, 8.222, 11.764], [7.369, 1.435, 16.391], [9.444, 6.34, 12.867], [4.873, 0.01, 14.948], [3.331, 2.884, 14.896], [6.023, 1.356, 15.279], [9.441, 10.418, 16.285], [9.943, 10.49, 19.78], [3.999, 10.342, 12.577], [2.81, 4.33, 15.668], [5.736, 10.206, 13.149]]}, "structure_after_r2SCAN": {"cell_angstrom": [10.5, 10.5, 29.0], "elements": "Si O Si Si Si O O O O Si O O Si O O O O O Si O O Si O O Si Si O Si O Si O O O O Si O O Si O Si O O O Si Si O Si Si Si O Si O O O Si O O O O O O O O Si O O O O O Si O O Hf O Hf O O O O O O Hf O O O Hf Hf O Hf O O Hf Hf Hf O O Hf O Hf O O Hf Hf Hf O Hf O O O Hf O O Hf Hf Hf O O O O O O Hf O O Hf O O O O O O O O O O Hf O O Hf Hf O O O O O Sr O O O O O O Ge O O O O Ge O Ge Ge Sr Ge O O Ge", "tags": "0000100111000100000111001101100111011011100001101100001110011011110010002212121222122121222221112111211221222211221221211221112222211111121111111111111111111111111111", "positions_angstrom": [[8.664, 9.329, 6.238], [10.185, 8.838, 6.177], [7.684, 6.596, 6.091], [7.259, 2.282, 8.517], [7.931, 9.123, 11.424], [2.057, 10.131, 6.159], [5.978, 1.662, 7.723], [2.894, 5.092, 11.141], [4.566, 6.699, 12.421], [2.86, 2.439, 9.073], [9.453, 3.037, 5.244], [3.985, 9.291, 7.634], [4.941, 5.082, 6.264], [10.237, 0.281, 9.304], [10.035, 4.465, 7.493], [1.264, 8.725, 8.223], [8.048, 9.364, 7.758], [1.68, 3.224, 8.29], [7.469, 8.053, 8.558], [6.497, 9.797, 11.632], [3.812, 7.216, 9.695], [3.243, 9.635, 11.161], [6.226, 5.941, 5.748], [8.746, 0.332, 5.628], [5.366, 4.361, 9.144], [4.096, 6.172, 10.954], [8.416, 2.32, 7.402], [9.195, 1.026, 10.337], [4.299, 3.157, 9.166], [5.539, 1.998, 6.177], [4.389, 0.881, 5.907], [0.409, 6.977, 12.803], [0.244, 8.554, 10.736], [7.741, 1.283, 9.678], [3.386, 0.126, 6.948], [2.432, 2.472, 10.652], [0.324, 4.818, 9.901], [2.026, 5.938, 6.112], [8.958, 10.402, 11.5], [4.712, 7.345, 13.905], [6.864, 3.745, 9.046], [6.88, 1.986, 5.255], [7.811, 8.13, 5.49], [4.512, 8.522, 8.935], [0.859, 4.606, 8.407], [9.688, 2.505, 10.801], [2.427, 3.66, 11.791], [1.22, 8.806, 6.601], [10.196, 4.011, 11.163], [5.373, 5.292, 10.448], [9.922, 4.499, 5.864], [8.8, 5.603, 5.469], [1.813, 5.718, 7.713], [5.887, 7.891, 8.417], [1.032, 8.345, 12.173], [0.875, 3.844, 12.254], [8.272, 7.955, 12.565], [4.932, 5.23, 7.868], [3.539, 5.602, 5.646], [2.041, 10.306, 10.322], [3.292, 3.211, 13.055], [0.9, 5.006, 5.348], [4.488, 9.583, 10.146], [0.794, 9.565, 9.569], [7.961, 8.235, 10.068], [1.139, 9.568, 13.238], [4.967, 3.49, 5.953], [1.839, 7.519, 5.859], [5.844, 8.59, 13.672], [8.409, 1.913, 5.831], [7.998, 6.759, 7.706], [3.024, 1.074, 8.192], [5.562, 5.394, 22.021], [6.674, 3.644, 21.731], [4.096, 10.572, 19.428], [9.395, 0.142, 21.533], [8.363, 1.509, 19.259], [7.005, 1.895, 23.545], [-0.362, 7.937, 17.634], [4.196, 1.892, 23.497], [9.394, 3.637, 21.529], [2.898, 0.141, 23.12], [2.183, 7.096, 17.843], [1.426, 0.141, 21.728], [6.676, 0.146, 21.731], [2.562, 9.953, 14.626], [0.311, 1.891, 22.01], [2.668, 0.118, 17.818], [0.312, 8.891, 22.012], [1.754, 8.892, 23.542], [1.753, 1.894, 23.536], [8.15, 3.642, 23.118], [0.312, 5.39, 22.011], [1.71, 4.991, 17.273], [5.411, 1.857, 19.938], [0.46, 5.979, 15.928], [5.563, 8.896, 22.019], [7.834, 3.759, 18.294], [9.257, 7.32, 19.373], [7.197, 8.83, 16.284], [4.146, 0.144, 21.537], [3.799, 6.953, 19.361], [9.44, 3.549, 19.328], [8.15, 0.144, 23.12], [7.007, 5.393, 23.547], [1.479, 8.96, 18.212], [9.448, 1.892, 23.489], [4.197, 5.393, 23.495], [1.424, 7.141, 21.729], [5.56, 1.895, 22.02], [3.418, 8.102, 14.439], [2.763, 3.199, 17.66], [2.899, 7.141, 23.121], [2.896, 3.641, 23.12], [4.004, 3.607, 19.388], [9.393, 7.14, 21.529], [4.196, 8.891, 23.492], [2.884, 8.855, 19.647], [1.753, 5.391, 23.541], [-0.388, 5.472, 19.715], [0.287, 3.525, 17.828], [8.152, 7.142, 23.12], [7.006, 8.898, 23.546], [0.183, 1.852, 19.921], [1.551, 1.79, 18.318], [-0.011, 0.22, 18.012], [4.145, 7.142, 21.536], [9.448, 5.39, 23.486], [4.145, 3.642, 21.537], [1.425, 3.643, 21.724], [9.448, 8.887, 23.488], [2.879, 1.798, 19.78], [2.703, 5.172, 19.176], [4.994, 7.35, 17.828], [5.145, 5.373, 19.881], [6.629, 2.017, 18.297], [8.239, 9.31, 19.223], [6.674, 7.145, 21.736], [7.436, 7.725, 14.671], [6.476, 8.67, 18.214], [1.306, 9.049, 15.994], [0.131, 9.016, 19.905], [8.424, 5.99, 14.289], [7.593, 6.919, 18.522], [5.623, 10.615, 18.042], [6.302, 5.338, 17.159], [9.41, 8.391, 14.956], [6.583, 1.067, 13.631], [5.279, 3.384, 17.886], [5.385, 8.892, 19.944], [5.716, 6.52, 14.886], [4.819, 2.888, 15.229], [0.132, 7.638, 15.941], [9.054, 5.01, 11.764], [2.236, 1.45, 15.022], [2.596, 8.225, 11.689], [7.075, 1.547, 16.296], [9.266, 6.37, 12.835], [4.651, 0.062, 14.866], [3.095, 2.993, 14.806], [5.751, 1.44, 15.173], [9.05, 10.547, 16.064], [9.446, 10.613, 19.578], [3.828, 10.392, 12.497], [2.511, 4.466, 15.479], [5.548, 10.254, 13.063]]}, "run_times": ["melt and quench of 2 cells with the learned potential PET-MAD, 64 runs (166 atoms): 2,012 to 7,295 s each on 4 vCPUs (AMD EPYC, Intel Xeon).", "r²SCAN relaxation, 128 runs (166 atoms): 103 to 1,021 s each on 16 vCPUs (AMD EPYC, Intel Xeon).", "HSE06 single point, 4 runs (166 atoms): 735 to 802 s each on 16 vCPUs (AMD EPYC, Intel Xeon)."]}